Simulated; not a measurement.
{"formula": "ZnO", "space_group": "P6_3mc", "property": "doping limits", "method": {"name": "r²SCAN supercells of the charged native defects, at one k-point, corrected for their size, and set against HSE06's band edges", "program": "VASP 6.6.1, with our DFT code for the band edges and the permittivity, and pydefect 0.10.1 for the correction", "known_error": "Where two crystals' limits differed by 0.75 eV or more, the one with the lower value had reached the higher measured carrier density in 26 of 26 p-type pairs, mostly against three oxides, and 36 of 47 n-type ones, and in wide gaps the limits can be too hopeful by 0.7 eV or more."}, "notes": ["The limits are from vacancies of Zn and O; interstitial Zn and O; the antisites O on Zn and Zn on O. Net charges are in brackets, with any spin. With its electrons paired, each is taken at its usual charges, or, if it has none, at growing charges of both signs, up to one that is too great for it, and beyond 4 only as far as its ions' full charges lead. Unpaired electrons are tried where one of those states has a level for them. A listed state needn't be the defect's stable one anywhere in the gap, and at a high charge may include carriers that the host traps beside it. The supercell has 108 atoms, and its images lie 9.7 Å apart. There, at one mean-value k-point, away from Γ, VASP relaxed 58 defect structures with PBEsol, and then, with r²SCAN, each defect's best at each charge that it held. A relaxation stops, often at its first step in the second functional, once it is predicted to gain under 4 meV more in the first or 8 meV in the second, and that gain is counted. One that runs out of steps may have up to 50 meV left. The size correction (after Kumagai and Oba) uses a static permittivity of 9.1 to 9.4 by axis.", "A limit is the Fermi level at which the first of these native defects costs nothing, and says nothing of whether a dopant dissolves or is shallow.", "The remaining notes are on the crystal's structure and ground state.", "A crystal with this formula and space group has been made, but this one began from another, predicted structure, and needn't have the same arrangement of atoms.", "The gap of an oxide of Zn, Cd, In or tetravalent Sn in r²SCAN is often half the real one."], "caution": "Some of these results are doubtful; see the notes after them.", "values": {"host_band_gap_eV": 2.44, "p_type_limit_above_valence_band_eV": 0.01, "n_type_limit_below_conduction_band_eV": -2.0, "growth_for_these_limits": "the best for each doping"}, "structure": {"cell": {"a": 3.224, "c": 15.732}, "sites": [["Zn", "2a", 0, 0, 0], ["Zn", "2b", "1/3", "2/3", 0.1665], ["Zn", "2b", "1/3", "2/3", 0.8333], ["O", "2a", 0, 0, 0.1252], ["O", "2b", "1/3", "2/3", 0.292], ["O", "2b", "1/3", "2/3", 0.9588]], "relaxed_in": "r²SCAN", "starting_structure": "a calculated one from the Open Quantum Materials Database"}, "ground_state": {"method": "r²SCAN", "program": "our DFT code", "energy_above_hull_meV_per_atom": 6, "magnetic_order": "none"}, "notes_on_the_results": {"notes": ["Aligned by the mean electrostatic potential, HSE06's valence-band top lies 0.91 eV below r²SCAN's, and its conduction-band bottom 0.37 eV above r²SCAN's, whose gap is 1.16 eV with the supercell's settings. The chemical potentials are bounded by the crystal's competing phases, calculated in our DFT code with r²SCAN at 0 K, and by O₂ at 1000 K and 1 bar, with free energies from CODATA and the NIST-JANAF tables. Any lower form of its own formula is ignored.", "p-type limit: 0.01 eV, counted from the valence-band top into the gap. With the Fermi level there, the O vacancy (2+) costs nothing. This is in the growth that favours p-type doping most, with chemical potentials, counted from the elements at 0 K, of −2.16 eV for Zn and −1.10 eV for O, in equilibrium with O₂ gas at 1000 K and 1 bar.", "In that growth, with the Fermi level at the valence-band top, the formation energies, in the order in which the donors would pin it, are −0.01 eV for the O vacancy (2+), 0.53 eV for interstitial Zn (2+), 2.36 eV for Zn on O (4+), 2.37 eV for Zn on O (3+, spin 1/2), 2.82 eV for Zn on O (2+), 1.70 eV for the O vacancy (+, spin 1/2), 3.28 eV for interstitial Zn (+, spin 1/2) and 5.06 eV for O on Zn (+, spin 1/2). Around the O vacancy (2+), its 4 nearest Zn (at first 1.97 Å away) move about 0.4 Å outwards.", "n-type limit: −2.00 eV, counted from the conduction-band bottom into the gap, and so inside the band. Only with the Fermi level there would the Zn vacancy (2−) cost nothing. This is in the growth that favours n-type doping most, with chemical potentials, counted from the elements at 0 K, of 0.00 eV for Zn and −3.26 eV for O, in equilibrium with elemental Zn.", "In that growth, with the Fermi level at the conduction-band bottom, the formation energies, in the order in which the acceptors would pin it, are 3.99 eV for the Zn vacancy (2−), 5.60 eV for interstitial O (2−), 11.43 eV for O on Zn (4−), 10.17 eV for O on Zn (3−, spin 1/2), 8.98 eV for O on Zn (2−), 4.73 eV for the Zn vacancy (−, spin 1/2), 5.53 eV for interstitial O (−, spin 1/2) and 8.98 eV for O on Zn (−, spin 1/2). Where a defect costs more at a greater charge, by these energies it never takes that charge with the Fermi level in the gap. Around the Zn vacancy (2−), its 4 nearest O (at first 1.97 Å away) move about 0.15 Å outwards.", "HSE06 often falls short in a gap this wide. DD-RSH-CAM, a hybrid whose exact exchange follows the crystal's screening in r²SCAN, puts the band edges 3.8 eV apart, by our DFT code and without spin–orbit coupling. In oxides that is often 0.5 eV or more too wide. With its edges in place of HSE06's, the same defects would give a p-type limit of 1.16 eV and an n-type limit of −1.81 eV. In our tests on four oxides and nitrides, published n-type limits lay within about 0.2 eV of DD-RSH-CAM's, and three p-type ones between the two hybrids'.", "O on Zn (2+) is left out, since it doesn't hold that charge here, and takes electrons from the valence band or from distant atoms. Zn on O (2−) and Zn on O (−) are left out, since each doesn't hold that charge here, and gives electrons to the conduction band or to distant atoms. Whether a defect holds a charge was tested only in PBEsol or r²SCAN, so a state that is left out might be held with the Fermi level between r²SCAN's band edge and HSE06's. Both limits lie beyond r²SCAN's own band edges, so such a state could pin the Fermi level sooner. A hole or an electron in a wide orbital that is made of a band's own states is taken to move with that band's edge from r²SCAN to HSE06. The formation energies above include that change, which is 0.37 eV for interstitial Zn (+, spin 1/2). Far inside a band, a charge state that wasn't calculated can form first. So may one that the defect doesn't hold at the band's edge. Such a limit can therefore be too hopeful, by up to about 1 eV.", "The remaining notes are on the crystal's structure and ground state.", "The crystal lies 6 meV per atom above another structure of this formula, a measured one (COD 2300450) in space group P6_3mc too but with its atoms arranged differently."]}, "run_times": {"this_property": ["Our DFT code, r²SCAN single point (12 atoms, 98 k-points): 8 s on 4 vCPUs (AMD EPYC).", "Our DFT code, HSE06 single point (12 atoms, 162 k-points): 40 s on 16 vCPUs (AMD EPYC).", "Our DFT code, r²SCAN single point with band energies (12 atoms, 162 k-points, bands at 4 k-points): 9 s on 4 vCPUs (AMD EPYC).", "Our DFT code, r²SCAN DFPT Γ-point phonons, permittivity and Born charges with their ground state (12 atoms, 200 k-points, 675-point k-mesh for the density and further k-points of its own for the field's response): 90 s on 16 vCPUs (AMD EPYC).", "pydefect, finite-size charge corrections, 74 runs: 2 to 4 s each on 4 vCPUs (AMD EPYC), summing to 3.7 min.", "Our DFT code, r²SCAN DFPT permittivity and Born charges with their ground state (12 atoms, 200 k-points, 675-point k-mesh for the density and further k-points of its own for the field's response): 50 s on 16 vCPUs (AMD EPYC).", "Our DFT code, RPA@r²SCAN dielectric matrix at one q-point with its ground state (12 atoms, 9 k-points, 1,271 empty bands, 150 eV screening cutoff): 38 s on 16 vCPUs (AMD EPYC).", "Our DFT code, DD-RSH-CAM single point (12 atoms, 162 k-points): 45 s on 16 vCPUs (AMD EPYC).", "Its runs, timed or not, include those on the perfect crystal, and any on an element, but not those behind its hull of competing phases."]}}